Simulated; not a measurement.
{"property": "adsorption energy beyond DFT", "adsorbate": "HfCl4", "adsorbate_name": "hafnium tetrachloride", "adsorbate_formula": "Cl4Hf", "surface": "amorphous SiO₂ with 4.1 OH per nm²", "series": ["Adsorption of compounds of Hf on amorphous SiO₂ with 4.1 OH per nm², changing the ligands", "Adsorption of the compounds MCl4 on amorphous SiO₂ with 4.1 OH per nm², changing the central atom M", "Adsorption of HfCl4 on hydroxylated amorphous oxides, changing the oxide", "Adsorption of HfCl4 on hydroxylated SiO₂, changing its form and face", "Adsorption of HfCl4 on the metals, nitrides and oxides that meet in selective deposition, changing the surface", "Adsorption of HfCl4 on amorphous SiO₂, changing how the surface is ended"], "definition": "The energy of the slab with one adsorbate, less those of the relaxed clean slab and the free adsorbate, so that a negative one means binding. It has no zero-point, thermal or spin–orbit term.", "slab": "The slab was cut from a glass that the learned potential PET-MAD-S 1.6 quenched from the melt, and that r²SCAN+rVV10 relaxed to zero stress. Its lower part is held, and the cut bonds there are capped with H or OH. That potential chose which silanols to condense, and annealed the top, and r²SCAN+rVV10 then chose among several forms. Its cell has 60 O, 29 Si and 12 H, and one adsorbate on one side, which is 0.69 per nm².", "structures": "A value beyond DFT is from single points on r²SCAN+rVV10's lattice and structures, and not at its own minimum. The structure with the adsorbate is the lowest found in which it stays whole, from poses that learned potentials proposed. Its Hf is bonded to 2 O of the surface. It accepts 1 hydrogen bond.", "methods": {"RPA": "Exact exchange and the RPA's correlation on PBEsol's orbitals, with PAW, cutoffs of 570 eV for the orbitals and 200 eV for the response, and the DFT code's own corrections for that cutoff and for the mesh. It takes the whole slab, without spin, in a cell 24 Å high, with the Γ point, and the free adsorbate in a box. rSE adds renormalised single excitations.", "CCSD(T)-corrected": "The slab's value in RPA+rSE, plus CCSD(T)'s less RPA+rSE's on the slab's atoms that lie round the adsorbate, which are cut alike from the clean slab. With H on their 10 cut bonds they make a cluster of 3 separate pieces, H6O4Si2, H4O4Si and H4O2Si. CCSD(T) is MP2, extrapolated from triple- and quadruple-zeta sets with half of the counterpoise correction, plus its difference from MP2 in the smaller set, with frozen cores, frozen natural orbitals and a tolerance of 1 meV. The sets are correlation-consistent, with diffuse functions on Cl and O, and core–valence ones on Hf, with a pseudopotential past Ni. The cluster's RPA is extrapolated like its MP2, and its functionals take the larger set.", "the functionals": "Plane-wave PAW DFT, with a dipole correction and Gaussian smearing of 0.01 eV, extrapolated to none. r²SCAN+rVV10 relaxed the slabs at a cutoff of 570 eV with the Γ point. rev-vdW-DF2, RPBE-D3, HSE06-D3 and ωB97M-V are self-consistent single points on those structures, at 510 eV (570 for ωB97M-V). D3 is the dftd3 library's, with zero damping for RPBE and Becke–Johnson damping for HSE06. The free adsorbate is in a box, at Γ. The DFT code's cutoffs are the middle of a smooth edge, and its single points have its search for lower electronic states. The slab's runs have no spin, and that with the adsorbate was tested for a magnetic state."}, "known_errors": {"beyond DFT": "This sort of face and adsorbate is unchecked against measurements. Against 14 measured energies of small molecules on hydroxylated silica, CCSD(T)-corrected erred by 0.43 eV (79%) on average, nearly all by binding too strongly, which missed our marks; r²SCAN+rVV10 erred by 0.51 eV (95%) in the same cases. All but one set a powder against the best site of one patch of glass, which is a hollow or a strained Si. In tests of convergence alone, a finer mesh or a higher response cutoff moved the RPA by 0.01 eV (1%) on average. A larger cluster moved the corrected value by 0.01 eV (1%). It also keeps the difference between RPA+rSE in plane waves and in Gaussians, which was 0.02 eV (2%) on average and 0.09 eV at most.", "the functionals": "Against 14 measured energies of small molecules on hydroxylated silica, r²SCAN+rVV10 failed our check. It missed them by 0.51 eV on average (95% of their mean), mostly binding too strongly, and changes between like cases by 0.30 eV (326%). The other methods' errors in the energies were 83% in rev-vdW-DF2, 78% in RPBE-D3, 101% in HSE06-D3 and 93% in ωB97M-V. All but one of those cases set a powder against the best site of a small patch of glass, which has deep hollows and strained Si. They leave out additions across a Si–O bond, by a rule made after the first results. On quartz, the one crystal, r²SCAN+rVV10's error was 5%. None of those adsorbates had Cl or Hf. In 76 adsorptions of molecules on silicon and, less often, its oxide and nitride, mostly weak ones, the mean differences from our values corrected to CCSD(T) were 8% (0.05 eV) for r²SCAN+rVV10, 10% for rev-vdW-DF2, 12% for ωB97M-V, 15% for RPBE-D3 and 17% for HSE06-D3. In 70 random cases, two searches that were at least as thorough as this one differed by over 0.05 eV in five (by up to 1.2 eV, or about 50%), and in a sixth only one of them found a minimum with the molecule whole. So a lower structure is missed in a few per cent or more. In 25 cases, 1.3 to 2 times the area moved the energy by 0.02 eV on average (1%), and 0.19 at most. In 27 cases on nine crystalline faces, a slab half as thick again moved it by 0.01 eV on average (1%) and 0.08 at most, but on rutile TiO₂(110) the thickness moved it by up to 0.3 eV (12%). "}, "notes": ["This is one patch of 1.5 nm² of one glass, whose sites differ from each other and from other patches'. It has strained small rings, and hollows about 5 Å deep.", "The energies here count from a higher, metastable form."], "doubts": ["Some of these results are doubtful; see the notes after them."], "adsorption_energy_eV": {"CCSD(T)-corrected": -1.26, "RPA+rSE": -1.35, "RPA": -1.08, "r²SCAN+rVV10": -1.33, "rev-vdW-DF2": -1.04, "RPBE-D3": -0.92, "HSE06-D3": -1.36, "ωB97M-V": -1.44}, "agreement": "All the methods agree on the sign.", "by_how_much_each_binds_more_than_that_CCSD(T)_value_percent": {"RPA+rSE": 7, "RPA": -14, "r²SCAN+rVV10": 6, "rev-vdW-DF2": -17, "RPBE-D3": -27, "HSE06-D3": 8, "ωB97M-V": 14}, "parts_of_RPA+rSE_eV": {"without_correlation": 0.1, "RPA_correlation": -1.18, "single_excitations": -0.27}, "the_cluster": {"adsorption_energy_on_it_alone_eV": {"r²SCAN+rVV10": -1.23, "ωB97M-V": -1.27, "Hartree–Fock": -0.26, "MP2": -1.21, "RPA": -0.97, "RPA+rSE": -1.25, "CCSD(T)": -1.16}, "the_slab's_CCSD(T)_value_with_r²SCAN+rVV10_in_place_of_RPA+rSE_eV": -1.26, "whole_counterpoise_correction_of_extrapolated_MP2_eV": 0.033, "largest_T1_diagnostic": 0.014, "structure": {"about": "In Å, with z along the outward normal. The cluster's last 10 H are its caps.", "adsorbate": ["Hf 0.00 0.00 0.00", "Cl 0.75 -1.71 1.39", "Cl 2.16 1.09 -0.10", "Cl -2.00 -1.17 -0.75", "Cl -1.09 1.52 1.37"], "cluster": ["O -1.42 2.28 -4.09", "O 0.76 -3.08 -3.72", "O 3.07 2.14 -3.01", "Si -3.97 1.13 -2.87", "Si -1.48 2.36 -2.45", "O 2.54 -2.98 -1.73", "Si 2.79 3.62 -2.39", "Si 1.02 -2.74 -2.16", "O -2.83 1.72 -1.90", "O -1.32 3.86 -1.91", "O -0.26 1.39 -1.84", "H 0.61 1.83 -1.90", "O 3.69 3.92 -1.08", "H 3.55 3.34 -0.32", "O 0.72 -1.11 -1.94", "H 0.10 -0.75 -2.59", "O 0.03 -3.62 -1.23", "H -0.74 -3.15 -0.88", "H -0.69 2.35 -4.71", "H 0.55 -2.46 -4.43", "H 3.69 1.75 -3.63", "H -3.31 0.23 -3.85", "H -4.54 2.33 -3.54", "H -4.96 0.39 -2.05", "H 3.49 -2.93 -1.86", "H 3.15 4.70 -3.35", "H 1.33 3.76 -2.14", "H -0.57 4.45 -1.98"]}}, "notes_on_the_results": {"doubts": ["An atom of the slab more than 5 Å from the adsorbate moved by 1.1 Å, so the value may depend on the size of the cell."]}, "run_times": ["r²SCAN+rVV10 and ωB97M-V on capped clusters or the free adsorbate, in a quadruple-zeta basis, in the DFT code (33 atoms): 11 s on one H100.", "r²SCAN+rVV10 and ωB97M-V on capped clusters or the free adsorbate, in a quadruple-zeta basis, in the DFT code (5 atoms): 5 s on 16 vCPUs (AMD EPYC).", "MP2 on capped clusters or the adsorbate, in triple- and quadruple-zeta bases, in the DFT code (33 atoms): 81 s on one H200.", "MP2 on capped clusters or the adsorbate, in triple- and quadruple-zeta bases, in the DFT code (5 atoms): 8 s on 16 vCPUs (AMD EPYC).", "the RPA on PBEsol's orbitals, for capped clusters or the adsorbate, in triple- and quadruple-zeta bases, in the DFT code (33 atoms): 85 s on one H200.", "the RPA on PBEsol's orbitals, for capped clusters or the adsorbate, in triple- and quadruple-zeta bases, in the DFT code (5 atoms): 8 s on 16 vCPUs (AMD EPYC).", "CCSD(T) on capped clusters or the free adsorbate, in a triple-zeta basis, in the DFT code (33 atoms): 31 s on one H200.", "CCSD(T) on capped clusters or the free adsorbate, in a triple-zeta basis, in the DFT code (5 atoms): 14 s on 16 vCPUs (AMD EPYC).", "the RPA on PBEsol's orbitals, in the DFT code, 2 runs (101 to 106 atoms): 87 to 106 s each on one H200.", "the RPA on PBEsol's orbitals, for the free adsorbate, in the DFT code (5 atoms): 23 s on one H100."]}